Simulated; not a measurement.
{"title": "Cl• breaking the last Ge–Si back bond of (*Si)GeCl₃, from the Ge side, on Si(111), with one H on each top Si atom", "sort": "a radical's attack on the last back bond", "process": "chemical etching, by neutral molecules or atoms in a vacuum, with no ions, light or solvent", "equation": "(*Si)GeCl₃ + Cl(g) → *Si• + GeCl₄(g)", "notation": "A star marks an atom that is bound to the rest of the solid, a dot a dangling bond, and (g) one molecule or atom in the gas.", "surface": "Si(111), with one H on each top Si atom. In place of one H, a further Ge atom with Cl, Cl and Cl was bound to the surface.", "molecules": ["Cl, chlorine atom"], "series": [{"series": "A radical breaks one of a surface atom's bonds (the surface: Si(111), with one H on each top Si atom; the site: 1; the bond: to *Si (a back bond); the atom's end groups: Cl₃; the atom's bonds to the solid: 1; the atom that the radical attacks: the reacting one; the added atom: Ge)", "what_changes": "the etchant", "here": "Cl"}, {"series": "A radical breaks one of a surface atom's bonds (the etchant: X; the surface: Si(111), with one H on each top Si atom; the site: 1; the bond: to *Si (a back bond); the atom's end groups: X₃; the atom's bonds to the solid: 1; the atom that the radical attacks: the reacting one; the added atom: Ge)", "what_changes": "the halogen X", "here": "Cl"}], "method": {"slab": "The slab was cut from the bulk crystal, with 3 bilayers and an H-capped back. The lowest bilayer and its H are held. For this record DFT relaxed all but the 27 held atoms of the slab's 75 (GeSi₅₄H₁₇Cl₃), in a periodic cell of 11.53 by 11.53 Å at 120° (1.15 nm²) that is 27.5 Å high.", "dft": "Plane-wave PAW DFT, with a cutoff of 510 eV (around which the plane waves fade out), a 2×2 mesh of k-points shifted from Γ by 0.5 and 0.5 of a step, Gaussian smearing of 0.01 eV and a dipole correction. Each gas is one molecule in a box, at the same cutoff. Structures were converged on r²SCAN+rVV10's own forces, to 0.03 eV/Å unless a doubt says otherwise, by our optimiser, in which a learned potential only chooses the next point. Each energy is then a single point with a search for lower electronic states, magnetic ones included. The values in HSE06-D3(BJ), rev-vdW-DF2 and RPBE are such single points on r²SCAN+rVV10's structures, and not those methods' own minima or saddles. RPBE has no dispersion term, so can put a state that dispersion binds, as it does a large adsorbed molecule, far too high.", "search": "Paths were searched with the potential PET-MAD (PET-MAD-S 1.6, learned from r²SCAN without spin), with D3(BJ) added. From 1 choice of reacting atoms it relaxed 95 poses with the bonds half made, tried to climb from 1 of them to saddles, and drove the bonds from 10 other starts, and found 11 paths, repeats included. The lowest paths, if any, were then tried in DFT. Each saddle has a negative curvature in DFT, and was followed down on both sides. A lower path, or another reaction altogether, may exist. Any barrier between the gas and the path's start wasn't searched for in DFT. Beside those counts, a second search from 21 new starts, with another learned potential, offered DFT one further path. Paths that begin after some other reaction were refused. The lowest product was also sought by a second search, from new starts. DFT's best path from those searches began with the radical already bound, with its top at -0.67 eV from the reactants apart in r²SCAN+rVV10. In a further try DFT led the etchant to the bond along 5 open lines, which PET-MAD had helped to choose. On a line, one of the etchant's atoms was held near points 0.2 Å apart while the rest relaxed roughly, and was then let go. Saddles were sought freely from the humps of any line that ended as asked. Of 5 starts, 2 gave the step's new bonds with no other change, and 3 took the etchant to another atom or bond. The path that is given came from that try.", "clusters": "A value “on a cluster” is the slab's in HSE06-D3(BJ), plus the named method's less HSE06-D3(BJ)'s on H9Cl4GeSi4, which is cut from each structure around the reacting atoms, with H on its 9 cut bonds. A gas is its own cluster. Those runs are the DFT code's, all-electron and scalar-relativistic, with the functionals in x2c-TZVPPall with added diffuse functions, and with no counterpoise correction. CCSD(T) is on restricted Hartree–Fock orbitals, with a frozen core and frozen natural orbitals, in x2c-TZVPPall, and MP2 adds the step to x2c-QZVPPall with diffuse functions, without extrapolating. Whatever the cluster leaves out, such as most of a molecule's binding by dispersion, stays the hybrid's. As a test of the cut, the change from r²SCAN+rVV10 to HSE06-D3(BJ) in the reaction energy differs by 0.12 eV between cluster and slab, or 13% of that value.", "zero_point_terms": "They are harmonic, from the vibrations of 9 atoms at and around the reacting bonds, with all the others held.", "warnings": "The optimiser's points go through the program's interface for dynamics, which can warn of a trajectory's energy whenever the search jumps to an unrelated structure. A real change of electronic state at a given structure shows against its single point, and is then listed as a doubt."}, "known_errors": ["For five abstractions of H from silanes and germane by H or Br atoms in the gas, whose measured activation energies are 0.03 to 0.22 eV, r²SCAN+rVV10 and HSE06-D3(BJ) gave no barrier, and CCSD(T) on r²SCAN+rVV10's paths was 67% too low, so all missed our mark. The highest step of one atom's removal didn't predict the measured activation energies of eight whole etches of Si and SiO₂, and missed our mark. Three of those, all by halogens or their atoms, had a stage for which no path to a stable product was found, and the other five were off by 0.8 eV on average (about 80%).", "In a random 44 steps with a whole barrier, a harder search from another seed moved that by a mean 0.04 eV (3%), and lowered no highest saddle by over 0.05 eV, but in two it found only a barrier 0.3 or 0.5 eV (5 or 48%) higher. Of eight with a partial or stray path, it lowered one by 1.05 eV (75% of those barriers' mean). Of 11 with no barrier, it gave a saddle in one. ", "Energies are electronic ones, extrapolated to no smearing, with no zero-point, thermal or entropy terms and no spin–orbit coupling. They hold for this slab and coverage, and the slab's size wasn't varied for this case.", "A radical's barrier depends on the side from which it comes, and even a harder search can miss the best side. "], "doubts": ["Semilocal DFT spreads an unpaired electron too widely, which usually lowers a radical's barriers, and can remove them.", "Spin–orbit coupling is left out. It lowers a free halogen atom more than a bound one, so energies from the gas are too low, slightly for Cl and most for I.", "Some of these results are doubtful; see the notes after them."], "reacting_bonds": {"mechanism_searched": "The radical binds to the reacting Ge atom, and the bond parts. An attack on the bond's other atom is another step.", "site_and_mechanism": "directly", "bonds_to_form": ["Ge72–Cl76"], "bonds_to_break": ["Ge72–Si46"]}, "outcome": "Two saddles were found on the path. The step's largest rise is from the path's end to the products apart. A free etchant may well be drawn to another atom first.", "values": [{"quantity": "barrier", "definition": "The energy of saddle 1 less that of the path's start. It's the path's largest rise from a minimum to a later saddle. Each method takes its own largest such value, among the sound states that it calculated, so in rev-vdW-DF2 it's from intermediate 1 to saddle 2.", "eV": {"r²SCAN+rVV10": 0.22, "CCSD(T) on a cluster": null, "HSE06-D3(BJ)": 0.45, "rev-vdW-DF2": 0.17, "RPBE": 0.28, "ωB97M-V on a cluster": null}, "agreement": "The slab's 3 methods with dispersion span 0.28 eV, or 127% of r²SCAN+rVV10's value.", "zero_point_term_to_add_eV": {"r²SCAN+rVV10": -0.01}}, {"quantity": "saddle's energy from the gas", "definition": "The energy of saddle 1 less that of the reactants apart. It's negative where the saddle lies below the gas's level.", "eV": {"r²SCAN+rVV10": -0.08, "CCSD(T) on a cluster": null, "HSE06-D3(BJ)": 0.21, "rev-vdW-DF2": -0.27, "RPBE": 0.12, "ωB97M-V on a cluster": null}, "agreement": "The slab's 3 methods with dispersion disagree on the sign, and span 0.48 eV. RPBE, without dispersion, has the opposite sign to r²SCAN+rVV10.", "zero_point_term_to_add_eV": {"r²SCAN+rVV10": 0.01}}, {"quantity": "reverse barrier", "definition": "The energy of saddle 1 less that of the path's end. It's the largest such rise on the way back from the path's end.", "eV": {"r²SCAN+rVV10": 1.18, "CCSD(T) on a cluster": null, "HSE06-D3(BJ)": 1.39, "rev-vdW-DF2": 0.92, "RPBE": 1.31, "ωB97M-V on a cluster": null}, "agreement": "The slab's 3 methods with dispersion span 0.47 eV, or 40% of r²SCAN+rVV10's value.", "zero_point_term_to_add_eV": {"r²SCAN+rVV10": -0.02}}, {"quantity": "largest rise", "definition": "Each method's own largest rise from one state to a later one, between the reactants and the products, among the states that it calculated. In r²SCAN+rVV10 it's from the path's end to the products apart.", "eV": {"r²SCAN+rVV10": 0.32, "CCSD(T) on a cluster": 0.44, "HSE06-D3(BJ)": 0.52, "rev-vdW-DF2": 0.34, "RPBE": 0.28, "ωB97M-V on a cluster": 0.46}, "agreement": "The slab's 3 methods with dispersion span 0.20 eV, or 62% of r²SCAN+rVV10's value.", "zero_point_term_to_add_eV": {"r²SCAN+rVV10": -0.01}}, {"quantity": "adsorption energy", "definition": "The energy of the path's start less that of the reactants apart. It's negative where the gas binds, before it reacts. Only places near the reacting sites were searched.", "eV": {"r²SCAN+rVV10": -0.31, "CCSD(T) on a cluster": -0.08, "HSE06-D3(BJ)": -0.24, "rev-vdW-DF2": -0.39, "RPBE": -0.15, "ωB97M-V on a cluster": -0.16}, "agreement": "The slab's 3 methods with dispersion agree on the sign, and span 0.15 eV, or 48% of r²SCAN+rVV10's value. RPBE, without dispersion, has the same sign as r²SCAN+rVV10.", "zero_point_term_to_add_eV": {"r²SCAN+rVV10": 0.01}}, {"quantity": "reaction energy", "definition": "The energy of the products apart less that of the reactants apart. It's negative where the step releases energy. The surface after was relaxed from this path's end, and may not be in its lowest form.", "eV": {"r²SCAN+rVV10": -0.94, "CCSD(T) on a cluster": -0.62, "HSE06-D3(BJ)": -0.66, "rev-vdW-DF2": -0.84, "RPBE": -1.46, "ωB97M-V on a cluster": -0.68}, "agreement": "The slab's 3 methods with dispersion agree on the sign, and span 0.28 eV, or 30% of r²SCAN+rVV10's value. RPBE, without dispersion, has the same sign as r²SCAN+rVV10.", "zero_point_term_to_add_eV": {"r²SCAN+rVV10": 0.02}}, {"quantity": "reaction energy before anything leaves", "definition": "The energy of the path's end less that of the reactants apart.", "eV": {"r²SCAN+rVV10": -1.27, "CCSD(T) on a cluster": -1.06, "HSE06-D3(BJ)": -1.18, "rev-vdW-DF2": -1.18, "RPBE": -1.18, "ωB97M-V on a cluster": -1.14}, "agreement": "The slab's 3 methods with dispersion agree on the sign, and span 0.09 eV, or 7% of r²SCAN+rVV10's value. RPBE, without dispersion, has the same sign as r²SCAN+rVV10.", "zero_point_term_to_add_eV": {"r²SCAN+rVV10": 0.02}}, {"quantity": "desorption energy of what leaves", "definition": "The energy of the products apart less that of the path's end. It includes the surface's relaxation afterwards, and no barrier to it was searched for.", "eV": {"r²SCAN+rVV10": 0.32, "CCSD(T) on a cluster": 0.44, "HSE06-D3(BJ)": 0.52, "rev-vdW-DF2": 0.34, "RPBE": -0.28, "ωB97M-V on a cluster": 0.46}, "agreement": "The slab's 3 methods with dispersion agree on the sign, and span 0.20 eV, or 62% of r²SCAN+rVV10's value. RPBE, without dispersion, has the opposite sign to r²SCAN+rVV10.", "zero_point_term_to_add_eV": {"r²SCAN+rVV10": -0.01}}], "notes": ["A separate search over sites and conformers found no product of this equation alone that lies more than 0.05 eV below this path's.", "CCSD(T) on a cluster gave no energy for saddle 1 and intermediate 1. A closed shell or a doublet on the cluster can't stand for the slab's spin.", "HSE06-D3(BJ)'s values, and those on a cluster that build on them, are less sure, since the program warned of saddle 1 and saddle 2 (excitonic instability, gap may close, unstable filling, dispersion reference change).", "ωB97M-V on a cluster gave no energy for saddle 1 and intermediate 1. A closed shell or a doublet on the cluster can't stand for the slab's spin."], "states": {"about": "All of these are r²SCAN+rVV10's, unless a key names another method. An atom's number is its place in the cell, and a bonded neighbour is any atom within about 1.3 times the sum of the covalent radii, which at a saddle can be a mere contact. Energies count from the surface before the step, with any arriving gas far away. An imaginary wavenumber is from DFT's curvature along a direction that the optimiser's model gave, so its size is a lower limit. Bader's charges are left out where their basins were doubtful, and on a slab with covalent bonds between like atoms, where their signs can mislead. Löwdin's are on another scale, and are too positive by the electrons that their orbitals miss, as their mean shows. Atoms' moments are Hirshfeld's. A slab's gap and edges are those of the whole thin slab at its k-points, surface states and underside included, so they aren't the material's own. Those points omit Γ, so they can overstate even the slab's gap, and serve only to compare states. Where a molecule has no bound empty level, its LUMO is a state of its box. The dipole is the whole cell's, and is positive where its positive end is on top.", "in_order": [{"state": "the surface before the step", "is": "a minimum", "lengths_Å": {"Ge72–Si46": 2.4}, "bonded_neighbours_Å": {"Si46": "Si43 2.35, Si45 2.35, Si37 2.35, Ge72 2.40", "Ge72": "Cl74 2.16, Cl75 2.16, Cl73 2.16, Si46 2.40"}, "loewdin_charges_e": {"Si46": 0.04, "Ge72": 0.77, "mean of all atoms": 0.04}, "gap_eV": {"r²SCAN+rVV10": 1.42, "HSE06-D3(BJ)": 1.85}, "band_edges_from_the_vacuum_eV": {"r²SCAN+rVV10": {"highest_filled": -5.72, "lowest_empty": -4.3}, "HSE06-D3(BJ)": {"highest_filled": -5.97, "lowest_empty": -4.12}}, "dipole_e_Å": -0.43}, {"state": "the arriving gas", "is": "an atom of Cl", "bonded_neighbours_Å": {"Cl76": "none"}, "loewdin_charges_e": {"Cl76": 0.01, "mean of all atoms": 0.01}, "moments_muB": {"molecule": 1.0, "Cl76": 1.0}}, {"state": "the path's start", "is": "a minimum", "energy_eV": -0.31, "lengths_Å": {"Ge72–Cl76": 3.72, "Ge72–Si46": 2.4}, "bonded_neighbours_Å": {"Si46": "Si45 2.35, Si43 2.35, Si37 2.35, Ge72 2.40", "Ge72": "Cl74 2.14, Cl75 2.14, Cl73 2.19, Si46 2.40", "Cl76": "none"}, "loewdin_charges_e": {"Si46": 0.04, "Ge72": 0.77, "Cl76": -0.17, "mean of all atoms": 0.04}, "moments_muB": {"cell": 1.0, "Cl76": 0.78, "Cl73": 0.19}, "gap_eV": {"r²SCAN+rVV10": 0.17, "HSE06-D3(BJ)": 0.76}, "dipole_e_Å": -0.8}, {"state": "saddle 1", "is": "a saddle", "energy_eV": -0.08, "lengths_Å": {"Ge72–Cl76": 2.9, "Ge72–Si46": 2.43}, "angles_deg": {"Si46–Ge72–Cl76": 173}, "imaginary_wavenumber_per_cm": 143, "bonded_neighbours_Å": {"Si46": "Si43 2.35, Si37 2.36, Si45 2.36, Ge72 2.43", "Ge72": "Cl74 2.16, Cl75 2.16, Cl73 2.17, Si46 2.43", "Cl76": "none"}, "loewdin_charges_e": {"Si46": 0.03, "Ge72": 0.8, "Cl76": -0.3, "mean of all atoms": 0.04}, "moments_muB": {"cell": 1.0, "Cl76": 0.52}, "gap_eV": {"r²SCAN+rVV10": 0.0, "HSE06-D3(BJ)": 0.0}, "dipole_e_Å": -1.21}, {"state": "intermediate 1", "is": "a minimum", "energy_eV": -0.79, "lengths_Å": {"Ge72–Cl76": 2.19, "Ge72–Si46": 2.49}, "bonded_neighbours_Å": {"Si46": "Si43 2.35, Si45 2.37, Si37 2.37, Ge72 2.49", "Ge72": "Cl76 2.19, Cl74 2.26, Cl75 2.26, Cl73 2.26, Si46 2.49", "Cl76": "Ge72 2.19"}, "loewdin_charges_e": {"Si46": 0.06, "Ge72": 0.82, "Cl76": -0.25, "mean of all atoms": 0.04}, "gap_eV": {"r²SCAN+rVV10": 0.0, "HSE06-D3(BJ)": 0.0}, "dipole_e_Å": -1.23}, {"state": "saddle 2", "is": "a saddle", "energy_eV": -0.67, "lengths_Å": {"Ge72–Cl76": 2.17, "Ge72–Si46": 2.79}, "angles_deg": {"Si46–Ge72–Cl76": 180}, "imaginary_wavenumber_per_cm": 259, "bonded_neighbours_Å": {"Si46": "Si43 2.35, Si37 2.36, Si45 2.36, Ge72 2.79", "Ge72": "Cl76 2.17, Cl73 2.19, Cl75 2.19, Cl74 2.19, Si46 2.79", "Cl76": "Ge72 2.17"}, "loewdin_charges_e": {"Si46": 0.05, "Ge72": 0.87, "Cl76": -0.25, "mean of all atoms": 0.04}, "moments_muB": {"cell": 1.0, "Si46": 0.18}, "gap_eV": {"r²SCAN+rVV10": 0.01, "HSE06-D3(BJ)": 0.18}, "dipole_e_Å": -0.82}, {"state": "the path's end", "is": "a minimum", "energy_eV": -1.27, "lengths_Å": {"Ge72–Cl76": 2.12, "Ge72–Si46": 4.14}, "bonded_neighbours_Å": {"Si46": "Si37 2.33, Si45 2.33, Si43 2.33", "Ge72": "Cl75 2.11, Cl76 2.12, Cl73 2.12, Cl74 2.12", "Cl76": "Ge72 2.12"}, "loewdin_charges_e": {"Si46": 0.02, "Ge72": 1.04, "Cl76": -0.19, "mean of all atoms": 0.04}, "moments_muB": {"cell": 1.0, "Si46": 0.56}, "gap_eV": {"r²SCAN+rVV10": 1.12, "HSE06-D3(BJ)": 1.5}, "dipole_e_Å": 0.03}, {"state": "the surface after the step", "is": "a minimum", "bonded_neighbours_Å": {"Si46": "Si37 2.33, Si45 2.33, Si43 2.33"}, "loewdin_charges_e": {"Si46": 0.03, "mean of all atoms": 0.04}, "moments_muB": {"cell": 1.0, "Si46": 0.6}, "gap_eV": {"r²SCAN+rVV10": 1.1, "HSE06-D3(BJ)": 1.49}, "band_edges_from_the_vacuum_eV": {"r²SCAN+rVV10": {"highest_filled": -5.05, "lowest_empty": -3.94}, "HSE06-D3(BJ)": {"highest_filled": -5.28, "lowest_empty": -3.79}}, "dipole_e_Å": -0.01}, {"state": "the leaving gas", "is": "a molecule of GeCl₄", "lengths_Å": {"Ge72–Cl76": 2.11}, "bonded_neighbours_Å": {"Ge72": "Cl76 2.11, Cl73 2.11, Cl74 2.11, Cl75 2.12", "Cl76": "Ge72 2.11"}, "loewdin_charges_e": {"Ge72": 1.06, "Cl76": -0.19, "mean of all atoms": 0.06}, "homo_lumo_gap_eV": {"r²SCAN+rVV10": 5.29, "HSE06-D3(BJ)": 6.33}}]}, "structures": {"about": "Positions in Å of the reacting groups and the atoms that hold them, with the vacuum along +z. The minima and saddles are r²SCAN+rVV10's. The slab is periodic in its plane, so two bonded atoms may be printed a cell apart.", "the path's start": "Si37 5.79 5.56 13.79; Si43 1.90 5.56 13.79; Si45 3.85 2.19 13.79; Si46 3.84 4.44 14.47; Ge72 3.88 4.46 16.87; Cl73 2.13 3.45 17.71; Cl74 5.56 3.44 17.73; Cl75 3.85 6.42 17.73; Cl76 2.72 3.78 20.34", "saddle 1": "Si37 5.78 5.55 13.82; Si43 1.92 5.55 13.82; Si45 3.85 2.21 13.82; Si46 3.85 4.44 14.59; Ge72 3.84 4.43 17.02; Cl73 2.00 3.37 17.45; Cl74 5.67 3.40 17.52; Cl75 3.86 6.53 17.51; Cl76 3.53 4.27 19.89", "saddle 2": "Si37 5.77 5.54 13.84; Si43 1.93 5.54 13.85; Si45 3.85 2.22 13.85; Si46 3.85 4.44 14.66; Ge72 3.85 4.44 17.45; Cl73 1.96 3.35 17.23; Cl74 5.74 3.34 17.25; Cl75 3.83 6.62 17.24; Cl76 3.85 4.44 19.62", "the path's end": "Si37 5.77 5.55 13.79; Si43 1.92 5.55 13.79; Si45 3.85 2.21 13.79; Si46 3.84 4.44 14.47; Ge72 3.84 4.44 18.61; Cl73 2.12 3.43 17.91; Cl74 5.58 3.43 17.93; Cl75 3.85 6.43 17.88; Cl76 3.83 4.47 20.72"}, "notes_on_the_results": {"doubts": ["In intermediate 1 the total moment doesn't fit the number of electrons, since levels are partly filled over the k-points. That is no true spin state of one reacting site.", "The program warned of the electronic state or energy of the path's end (changed spin)."]}, "run_times": ["relaxations with the learned potential PET-MAD and D3(BJ) (75 atoms): 26 s on 8 vCPUs (AMD EPYC).", "r²SCAN+rVV10 relaxation, with the learned potential PET-MAD choosing the steps, 9 runs (71 to 76 atoms): 23 to 560 s each on 16 vCPUs (AMD EPYC, Intel Xeon).", "r²SCAN+rVV10 single point, with a search for lower electronic states, 17 runs (71 to 76 atoms): 56 to 395 s each on 16 vCPUs (AMD EPYC, Intel Xeon).", "search for the step's paths with the learned potential PET-MAD and D3(BJ) (76 atoms): 186 s on 16 vCPUs (AMD EPYC).", "starts for a second search with the learned potential PET-MAD and D3(BJ) (76 atoms): 63 s on 8 vCPUs (Intel Xeon).", "searches for saddles and their ends with a learned potential, and not DFT (76 atoms): 111 s on one shared H100.", "single points on a second search's paths with the learned potential PET-MAD and D3(BJ) (76 atoms): 48 s on 4 vCPUs (Intel Xeon).", "r²SCAN+rVV10 relaxation of a molecule in the DFT code, with the learned potential PET-MAD choosing the steps, 4 runs (1 to 5 atoms): 12 to 75 s each on 8 vCPUs (AMD EPYC, Intel Xeon).", "r²SCAN+rVV10 single point of a molecule in the DFT code, with a search for lower electronic states, 4 runs (1 to 5 atoms): 15 to 127 s each on 8 vCPUs (AMD EPYC, Intel Xeon).", "r²SCAN+rVV10 search for saddles and their ends in the DFT code, with the learned potential PET-MAD choosing the steps, 2 runs (76 atoms): 1,625 to 1,800 s each on 16 vCPUs (AMD EPYC).", "search for the lowest product with the learned potential PET-MAD and D3(BJ) (76 atoms): 53 s on 16 vCPUs (Intel Xeon).", "first guesses at the step's saddles with the learned potential PET-MAD and D3(BJ) (76 atoms): 100 s on 16 vCPUs (AMD EPYC).", "relaxations with a learned potential, and not DFT (71 atoms): 4 s on one shared H100.", "checks of the proposed structures with the learned potential PET-MAD and D3(BJ) (76 atoms): 31 s on 8 vCPUs (AMD EPYC).", "rev-vdW-DF2 single point of a molecule in the DFT code, with a search for lower electronic states, 2 runs (1 to 5 atoms): 12 to 102 s each on 8 vCPUs (AMD EPYC).", "RPBE single point of a molecule in the DFT code, with a search for lower electronic states, 2 runs (1 to 5 atoms): 7 to 35 s each on 8 vCPUs (AMD EPYC).", "HSE06-D3(BJ) single point of a molecule in the DFT code, with a search for lower electronic states, 2 runs (1 to 5 atoms): 16 to 33 s each on 8 vCPUs (AMD EPYC).", "rev-vdW-DF2 single point, with a search for lower electronic states, 2 runs (75 to 76 atoms): 64 to 70 s each on 16 vCPUs (AMD EPYC).", "RPBE single point, with a search for lower electronic states, 2 runs (75 to 76 atoms): 24 to 81 s each on 16 vCPUs (AMD EPYC, Intel Xeon).", "HSE06-D3(BJ) single point, with a search for lower electronic states, 2 runs (75 to 76 atoms): 13 to 14 s each on one H200.", "rev-vdW-DF2 single points on 4 structures in the DFT code, with a search for lower electronic states (76 atoms): 284 s on 16 vCPUs (AMD EPYC).", "RPBE single points on 4 structures in the DFT code, with a search for lower electronic states (76 atoms): 216 s on 16 vCPUs (AMD EPYC).", "HSE06-D3(BJ) single points on 4 structures in the DFT code, with a search for lower electronic states (76 atoms): 49 s on one H200.", "r²SCAN+rVV10 force constants by finite differences in the DFT code, 12 runs (71 to 76 atoms): 282 to 1,717 s each on 16 vCPUs (AMD EPYC, Intel Xeon).", "r²SCAN+rVV10 force constants by finite differences in the DFT code, 2 runs (1 to 5 atoms): 77 to 80 s each on 8 vCPUs (AMD EPYC).", "search for open lines to the bond with the learned potential PET-MAD and D3(BJ) (76 atoms): 427 s on 16 vCPUs (Intel Xeon).", "r²SCAN+rVV10 search for a direct attack in the DFT code, with the learned potential PET-MAD choosing the steps, 5 runs (76 atoms): 627 to 2,753 s each on 16 vCPUs (AMD EPYC, Intel Xeon).", "rev-vdW-DF2 single points on 6 structures in the DFT code, with a search for lower electronic states (76 atoms): 598 s on 16 vCPUs (AMD EPYC).", "RPBE single points on 6 structures in the DFT code, with a search for lower electronic states (76 atoms): 767 s on 16 vCPUs (Intel Xeon).", "HSE06-D3(BJ) single points on 6 structures in the DFT code, with a search for lower electronic states (76 atoms): 132 s on one H100.", "single points of a molecule or a capped cluster in HSE06-D3(BJ), ωB97M-V, r²SCAN+rVV10, in a triple-zeta basis, in the DFT code, 7 runs (1 to 18 atoms): 4 to 107 s each on 8 vCPUs (AMD EPYC).", "CCSD(T) of a molecule or a capped cluster in a triple-zeta basis, with MP2 in a quadruple-zeta one, in the DFT code, 2 runs (5 to 17 atoms): 26 to 58 s each on 16 vCPUs (AMD EPYC).", "CCSD(T) of a molecule or a capped cluster in a triple-zeta basis, with MP2 in a quadruple-zeta one, in the DFT code, 2 runs (1 to 13 atoms): 3 to 185 s each on 8 vCPUs (AMD EPYC).", "CCSD(T) of a molecule or a capped cluster in a triple-zeta basis, with MP2 in a quadruple-zeta one, in the DFT code, 3 runs (18 atoms): 211 to 1,223 s each on 32 vCPUs (AMD EPYC, Intel Xeon)."]}